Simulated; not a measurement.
{"formula": "LaAgP2Se6", "space_group": "P-31c", "property": "dielectric response", "method": {"name": "r²SCAN perturbation theory for the field, and r²SCAN+rVV10 finite displacements for the vibrations, at 0 K", "program": "dft", "known_error": "In our tests against measurements, in r²SCAN, electronic permittivities over 5, in transition metals' compounds, were typically 16% too high (12 crystals)."}, "notes": ["The indices and the reflectance, at normal incidence, hold well below the gap and above the vibrations, and the polarisability is by Clausius and Mossotti's relation. A single permittivity is a mean over directions, and the single index and the reflectance follow from the mean electronic permittivity. The principal indices are listed lowest first, and the birefringence is their spread.", "Tensors have x along a and y in the plane of a and b, and a Born tensor is that of the atom at its site's listed position, with a row for each direction of the field.", "The listed frequencies are harmonic, at Γ and transverse, with each degenerate set given once, and a negative one is imaginary. Stability away from Γ wasn't calculated.", "The remaining notes are on the crystal's structure and ground state.", "r²SCAN+rVV10 puts Cu's and Ag's filled d levels too high, so such a compound's gap is typically 0.6 to 1.1 eV too narrow, and can close."], "structure": {"cell": {"a": 6.751, "c": 13.72}, "sites": [["Ag", "2c", "1/3", "2/3", 0.25], ["La", "2a", 0, 0, 0.25], ["P", "4f", "1/3", "2/3", 0.6668], ["Se", "12i", 0.0162, 0.3668, 0.618]], "relaxed_in": "r²SCAN+rVV10", "starting_structure": "a guess, made by putting other elements into another crystal's structure, and relaxing or resizing it with learned potentials"}, "values": {"static_permittivity": null, "electronic_permittivity": 6.51, "ionic_permittivity": null, "refractive_index": 2.55, "principal_refractive_indices": [2.244, 2.692, 2.692], "birefringence": 0.449, "reflectance_below_the_gap": 0.191, "electronic_polarisability_Å3_per_formula_unit": 41.9, "static_permittivity_tensor": null, "electronic_permittivity_tensor": [[7.25, 0, 0], [0, 7.25, 0], [0, 0, 5.03]], "born_charges_e": [{"site": "Ag", "mean": 1.31, "tensor": [[1.53, 0, 0], [0, 1.53, 0], [0, 0, 0.88]]}, {"site": "La", "mean": 3.65, "tensor": [[4.5, 0, 0], [0, 4.5, 0], [0, 0, 1.95]]}, {"site": "P", "mean": 2.05, "tensor": [[2.82, -0.1, 0], [0.1, 2.82, 0], [0, 0, 0.53]]}, {"site": "Se", "mean": -1.51, "tensor": [[-1.29, -0.33, -0.16], [-0.16, -2.6, 0.24], [-0.12, -0.05, -0.65]]}], "infrared_active_frequencies_cm-1": [-28, 34, 55, 70, 87, 109, 124, 129, 149, 164, 196, 303, 431, 442], "permittivity_that_each_adds": null, "other_optical_frequencies_cm-1": [-29, 17, 36, 41, 62, 74, 89, 92, 94, 115, 124, 132, 136, 144, 154, 166, 198, 215, 217, 304, 435, 445, 452, 456], "highest_polar_longitudinal_frequency_cm-1": 451}, "ground_state": {"method": "r²SCAN+rVV10", "program": "dft", "energy_above_hull_meV_per_atom": 53, "magnetic_order": "none"}, "notes_on_the_results": {"notes": ["The static permittivity is too unsure to count as a result. A vibration at Γ is imaginary, at 29i cm⁻¹, so in r²SCAN+rVV10 the crystal would distort, unless zero-point motion or heat holds it. The ions' response holds only at a minimum. Moving the atoms along the vibration at 29i cm⁻¹ would lower the space group to P-3. From the electrons and the real vibrations alone, the static permittivity would be 13.9 in the plane of a and b and 5.74 along c, with a mean of 11.2.", "The lowest optical vibration's kinetic energy is 51% Se and 41% Ag, and the highest one's 94% P.", "The structure's symmetry forbids piezoelectricity."]}, "run_times": {"this_property": ["r²SCAN+rVV10 finite-difference Γ-point phonons with their ground state (20 atoms, 32 k-points): 2.0 min on 16 vCPUs (Intel Xeon).", "r²SCAN DFPT permittivity and Born charges with their ground state (20 atoms, 32 k-points, further k-points of its own for the field's response): 79 s on 16 vCPUs (Intel Xeon).", "Together these used 54 vCPU-minutes."]}}